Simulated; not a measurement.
{"formula": "LaAs2P3", "space_group": "P2_1/m", "property": "doping limits", "method": {"name": "r²SCAN supercells of the charged native defects, at one k-point, corrected for their size, and set against HSE06's band edges", "program": "VASP 6.6.1, with our DFT code for the band edges and the permittivity, and pydefect 0.10.1 for the correction", "known_error": "Where two crystals' limits differed by 0.75 eV or more, the one with the lower value had reached the higher measured carrier density in 26 of 26 p-type pairs, mostly against three oxides, and 36 of 47 n-type ones, and in wide gaps the limits can be too hopeful by 0.7 eV or more."}, "notes": ["A limit is the Fermi level at which the first of these native defects costs nothing, and says nothing of whether a dopant dissolves or is shallow."], "caution": "The crystal's structure or ground state is in some doubt; see the notes after the results.", "structure": {"cell": {"a": 4.967, "b": 9.854, "c": 5.771, "beta": 107.26}, "sites": [["La", "2e", 0.0807, 0.25, 0.3861], ["As", "4f", 0.2785, 0.5517, 0.3778], ["P", "2e", 0.2837, 0.25, 0.9325], ["P", "4f", 0.3841, 0.593, 0.0219]], "relaxed_in": "r²SCAN", "starting_structure": "a calculated one, made by putting other elements into a structure from the Materials Project or the Crystallography Open Database and relaxing it with the learned potential PET-OMat"}, "values": {"host_band_gap_eV": 0.09, "p_type_limit_above_valence_band_eV": -1.32, "n_type_limit_below_conduction_band_eV": -0.44, "growth_for_these_limits": "the only one that competing phases leave"}, "ground_state": {"method": "r²SCAN", "program": "our DFT code", "energy_above_hull_meV_per_atom": 11, "magnetic_order": "none"}, "notes_on_the_results": {"notes": ["The limits are from vacancies of La, As and P; interstitial La, As and P; the antisites La on As, La on P, As on La, As on P, P on La and P on As. Net charges are in brackets, with any spin. The elements' usual charges are no guide here, so each is taken with its electrons paired at growing charges of both signs, up to one that is too great for it, and beyond 4 only as far as its ions' full charges lead. One that involves only La keeps its usual charge, though. Unpaired electrons are tried where one of those states has a level for them. A listed state needn't be the defect's stable one anywhere in the gap, and at a high charge may include carriers that the host traps beside it. A defect that rebuilds its bonds in a way that wasn't calculated may cost less, which would make a limit too hopeful. The supercell has 48 atoms, and its images lie 9.9 Å apart. There, at one mean-value k-point, away from Γ, VASP relaxed 133 defect structures with PBEsol, and then, with r²SCAN, each defect's best at each charge that it held. A relaxation stops, often at its first step in the second functional, once it is predicted to gain under 4 meV more in the first or 8 meV in the second, and that gain is counted. One that runs out of steps may have up to 50 meV left. The size correction (after Kumagai and Oba) uses a static permittivity of 15 to 20 by axis, from our DFT code's perturbation theory with r²SCAN. That functional gives this crystal next to no gap, so the permittivity is a rough one, from a coarse k-mesh that avoids the points of high symmetry, and with the response to a field in HSE06.", "Aligned by the mean electrostatic potential, HSE06's valence-band top lies 0.10 eV below r²SCAN's, and its conduction-band bottom 0.08 eV above r²SCAN's, whose bands overlap by 0.09 eV with the supercell's settings. Since its bands meet or nearly do, r²SCAN's edges needn't be the same states as HSE06's, so whatever rests on them is rough. The chemical potentials are bounded by the crystal's competing phases, calculated in our DFT code with r²SCAN at 0 K. Any lower form of its own formula is ignored. These energies put the crystal 11 meV per atom above its competing phases of other formulas, which is within the functional's error, so it is taken as level with them, which narrows the chemical potentials' range or fixes them.", "p-type limit: −1.32 eV, counted from the valence-band top into the gap, and so inside the band. Only with the Fermi level there would interstitial P (+) cost nothing. This is with chemical potentials, counted from the elements at 0 K, of −3.71 eV for La, 0.00 eV for As and −0.09 eV for P, in equilibrium with elemental As, solid LaAs₂ from the Materials Project and solid LaP₅ from the Materials Project.", "In that growth, with the Fermi level at the valence-band top, the formation energies, in the order in which the donors would pin it, are 1.32 eV for interstitial P (+), 1.46 eV for interstitial As (+), 1.59 eV for the P vacancy (+), 3.44 eV for La on P (2+), 5.65 eV for interstitial La (3+), 3.89 eV for La on As (2+) and 5.16 eV for interstitial La (2+, spin 1/2). Where a defect costs more at a greater charge, by these energies it never takes that charge with the Fermi level in the gap. Interstitial P (+) has 2 As at 2.29 Å.", "n-type limit: −0.44 eV, counted from the conduction-band bottom into the gap, and so inside the band. Only with the Fermi level there would As on P (2−) cost nothing. This is in the same growth.", "In that growth, with the Fermi level at the conduction-band bottom, the formation energies, in the order in which the acceptors would pin it, are 0.89 eV for As on P (2−), 1.70 eV for the La vacancy (3−), 1.76 eV for the P vacancy (3−), 0.66 eV for the P vacancy (−), 3.63 eV for P on La (4−), 0.91 eV for the As vacancy (−), 5.51 eV for P on La (6−), 4.64 eV for P on La (5−, spin 1/2), 1.86 eV for As on La (2−), 3.00 eV for interstitial P (3−), 3.11 eV for interstitial As (3−), 4.65 eV for La on P (4−), 2.40 eV for P on La (2−), 6.34 eV for La on As (4−), 3.40 eV for La on P (2−) and 1.75 eV for interstitial As (−). Where a defect costs more at a greater charge, by these energies it never takes that charge with the Fermi level in the gap. As on P (2−) has 2 P at 2.35 to 2.45 Å and 1 As at 2.41 Å, where P had 2 P at 2.22 Å and 1 As at 2.30 Å.", "The As vacancy (+), the P vacancy (3+), the P vacancy (2+), interstitial As (3+), interstitial As (2+), interstitial P (3+), interstitial P (2+), La on As (4+), La on As (+), La on As (3+), La on P (4+), La on P (+), La on P (3+), As on La (2+), As on La (+), As on P (2+), As on P (+), P on La (2+), P on La (+), P on As (2+) and P on As (+) are left out, since each doesn't hold that charge here, and takes electrons from the valence band or from distant atoms. The As vacancy (3−), the As vacancy (5−), interstitial P (−), La on As (2−), As on La (4−), As on P (4−), P on As (2−), P on As (4−) and P on As (3−) are left out, since each doesn't hold that charge here, and gives electrons to the conduction band or to distant atoms. Whether a defect holds a charge was tested only in PBEsol or r²SCAN, so a state that is left out might be held with the Fermi level between r²SCAN's band edge and HSE06's. Both limits lie beyond r²SCAN's own band edges, so such a state could pin the Fermi level sooner. A hole or an electron in a wide orbital that is made of a band's own states is taken to move with that band's edge from r²SCAN to HSE06. The formation energies above include that change, which is 0.21 eV for the P vacancy (+), 0.21 eV for La on P (2+), 0.15 eV for La on As (4−) and 0.08 eV for P on La (5−, spin 1/2). Far inside a band, a charge state that wasn't calculated can form first. So may one that the defect doesn't hold at the band's edge. Such a limit can therefore be too hopeful, by up to about 1 eV.", "The remaining notes are on the crystal's structure and ground state.", "The ground state's bands, in r²SCAN, touch or overlap only slightly, and that functional can close a real gap."]}, "run_times": {"this_property": ["Our DFT code, r²SCAN single point (12 atoms, 40 k-points): 13 s on 4 vCPUs (Intel Xeon Platinum 8259CL).", "Our DFT code, HSE06 single point with band energies, 2 runs (12 atoms, 72 k-points): 3.0 min (bands at 5 k-points) and 4.8 min (bands at 4 k-points) on 16 vCPUs (AMD EPYC).", "Our DFT code, r²SCAN single point with band energies (12 atoms, 90 k-points, bands at 4 k-points): 10 s on 4 vCPUs (AMD EPYC 9R45).", "Our DFT code, r²SCAN DFPT permittivity and Born charges with their ground state (12 atoms, 40 k-points): 28 min on 4 vCPUs (Intel Xeon Platinum 8259CL).", "Our DFT code, HSE06 DFPT permittivity and Born charges with their ground state (12 atoms, 40 k-points): 54 min on 32 vCPUs (Intel Xeon).", "Our DFT code, r²SCAN DFPT Γ-point phonons with their ground state (12 atoms, 40 k-points): 45 min on 4 vCPUs (Intel Xeon 6975P-C).", "pydefect, finite-size charge corrections, 163 runs: 2 to 4 s each on 4 vCPUs, summing to 5.6 min.", "Its runs, timed or not, include those on the perfect crystal, and any on an element, but not those behind its hull of competing phases."]}}